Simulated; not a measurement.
{"formula": "YZr3Rh4", "space_group": "R-3m", "property": "electric field gradients and quadrupole couplings", "method": {"name": "r²SCAN", "program": "dft", "known_error": "In our tests on 74 crystals, 83 quadrupole couplings of various elements lay typically 10% from the measured ones, and within 25% four times in five, though small ones can be far off."}, "notes": ["The gradients are for atoms at rest. Vzz is the tensor's principal value of largest size. A coupling is the size of eQVzz/h, for the isotope's tabulated quadrupole moment Q (Stone, IAEA, INDC(NDS)-0833, 2021). A site's number counts its element's sites in the structure's order."], "caution": "Some of these results are doubtful; see the notes after them.", "values": {"sites": {"Y": {"Vzz_1e21_V_per_m2": -2.03, "asymmetry": 0.0}, "Zr1": {"Vzz_1e21_V_per_m2": -3.56, "asymmetry": 0.0, "Vzz_axis": "along c (towards a neighbouring Rh)", "isotope": "91Zr", "quadrupole_coupling_size_MHz": 15.2, "highest_NQR_line_MHz": 4.55}, "Zr2": {"Vzz_1e21_V_per_m2": 4.89, "asymmetry": 0.0, "Vzz_axis": "along c (towards a neighbouring Rh)", "isotope": "91Zr", "quadrupole_coupling_size_MHz": 20.8, "highest_NQR_line_MHz": 6.24}, "Rh1": {"Vzz_1e21_V_per_m2": -3.27, "asymmetry": 0.0}, "Rh2": {"Vzz_1e21_V_per_m2": 1.23, "asymmetry": 0.0}}}, "structure": {"cell": {"a": 4.557, "c": 25.173}, "sites": [["Y", "3a", 0, 0, 0], ["Zr", "3b", 0, 0, 0.5], ["Zr", "6c", 0, 0, 0.2474], ["Rh", "6c", 0, 0, 0.1318], ["Rh", "6c", 0, 0, 0.3957]], "relaxed_in": "r²SCAN", "starting_structure": "a calculated one from the Alexandria database"}, "ground_state": {"method": "r²SCAN", "program": "dft", "energy_above_hull_meV_per_atom": 37, "magnetic_order": "none"}, "notes_on_the_results": {"notes": ["At Y, Rh1 and Rh2, a coarser mesh of k-points may change the gradient by up to a quarter, or by 0.04 × 10²¹ V/m² where it is small."]}, "run_times": {"this_property": ["r²SCAN single point with electric field gradients, 2 runs (8 atoms): 12 s (1,372 k-points) and 18 s (2,916 k-points) on 16 vCPUs (AMD EPYC)."]}}